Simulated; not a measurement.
{"formula": "TlBiMnCl6", "space_group": "P-31c", "property": "altermagnetism and spin splitting", "method": {"name": "r²SCAN+U+rVV10 (U = 1.7 eV on Mn)", "program": "dft", "known_error": "Its classing of a given order agreed with a second analysis for all 137 antiferromagnets in our tests, so it is as sure as the calculated order and structure."}, "notes": ["These values belong to the calculated collinear order, which may well not be the real one, and another order would have others.", "The values leave out spin–orbit coupling.", "The remaining notes are on the crystal's structure and ground state.", "In our tests on five chlorides and bromides, the gap in r²SCAN with a U was up to 1.5 eV too narrow.", "With spin–orbit coupling a gap in r²SCAN+U+rVV10 is usually too narrow, so it needn't be nearer the real one than the gap without.", "r²SCAN+U+rVV10 can choose the wrong magnetic order, or give one to a crystal that really has none."], "caution": "The crystal's structure or ground state is in some doubt; see the notes after the results.", "structure": {"cell": {"a": 6.865, "c": 13.297}, "sites": [["Tl", "2b", 0, 0, 0], ["Bi", "2c", "1/3", "2/3", 0.25], ["Mn", "2d", "2/3", "1/3", 0.25], ["Cl", "12i", 0.0191, 0.3839, 0.637]], "relaxed_in": "r²SCAN+U+rVV10 (U = 1.7 eV on Mn)", "starting_structure": "a calculated one from the Alexandria database"}, "values": {"is_altermagnet": false, "largest_spin_moment_within_a_sphere_μB": 4.5}, "ground_state": {"method": "r²SCAN+U+rVV10", "program": "dft", "energy_above_hull_meV_per_atom": 29, "magnetic_order": "antiferromagnetic", "kind_of_order_is_decided_in_this_method": false}, "notes_on_the_results": {"notes": ["In the calculated order, spins are opposed in 2/3 of the Mn–Mn pairs at 6.87 Å and in 1/3 at 7.74 Å. The real crystal's pattern can be another.", "It isn't an altermagnet, since a translation takes one spin's atoms to the other's, which makes the two spins' bands the same at every k-point. None of the orders that were searched is one.", "The remaining notes are on the crystal's structure and ground state.", "The magnetic order is undecided, since the lowest states are too close to rank with confidence.", "The gap depends on the order: in r²SCAN+U+rVV10 and on the same k-points, another state, with a net moment of 5.0 μB per formula unit, has a gap that is 0.20 eV narrower.", "The ground state's band edges weren't searched for again with spin–orbit coupling, so its gap with that may be too wide."]}}